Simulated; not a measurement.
{"formula": "Cu2MgCr4S8", "space_group": "R-3m", "property": "phonon spectrum", "method": {"name": "harmonic phonons by finite displacements in r²SCAN", "program": "The DFT code for the forces and phonopy 4.13 for the interpolation, with our own scripts for the force constants and sums", "known_error": "In our tests of r²SCAN on magnetic insulators, mostly with a U, the highest optical frequency at Γ, without any longitudinal shift, was typically 1% from the measured one and at worst 35% (17 crystals), and the entropy, which lacks the spins' part, up to 22% too low (4)."}, "notes": ["The force constants are from frozen waves at 4 distinct wavevectors, on a superlattice that is at least 13 Å across.", "The sums over the modes are given whether or not the crystal survives to each temperature, and leave out anharmonicity, thermal expansion and the spins' part.", "An instability between the calculated wavevectors could be missed, as could a weak one to a uniform strain.", "The Debye temperature is that of a Debye spectrum with the same mean frequency, and can lie far from the usual one, which rests on the sound waves.", "The dispersion's lines are in the reciprocal axes of the conventional cell, and run from Γ up to the wave that doubles the primitive cell. A point with * is interpolated, which is least sure for the lowest branches, and can make a real mode imaginary. Without the LO–TO splitting, its longitudinal modes may be too low at ζ = 0, and any interpolated point is less sure.", "Wavevectors q are in the reciprocal axes of the conventional cell.", "The remaining notes are on the crystal's structure and ground state.", "r²SCAN can choose the wrong magnetic order, or give one to a crystal that really has none."], "caution": "Some of these results are doubtful; see the notes after them.", "values": {"has_imaginary_modes": false, "highest_frequency_cm-1": 423, "optical_frequencies_at_gamma_cm-1": [83, 83, 84, 84, 128, 128, 144, 153, 166, 172, 172, 210, 210, 226, 229, 230, 230, 240, 240, 247, 247, 270, 270, 277, 281, 288, 290, 290, 301, 305, 305, 313, 313, 329, 329, 341, 341, 344, 355, 372, 393, 418], "frequencies_at_zone_boundary_cm-1": {"q = (0, 0, 3/2)": [69, 69, 74, 74, 86, 86, 122, 137, 160, 160, 170, 170, 170, 173, 182, 182, 204, 210, 210, 239, 251, 251, 260, 260, 268, 281, 283, 283, 287, 287, 296, 300, 303, 303, 311, 311, 314, 314, 340, 341, 341, 361, 388, 392, 423], "q = (1/2, 0, 1/2)": [70, 75, 77, 82, 98, 102, 105, 135, 136, 160, 174, 178, 182, 185, 185, 186, 189, 207, 232, 246, 247, 251, 258, 259, 273, 273, 276, 280, 287, 288, 292, 292, 303, 306, 306, 309, 312, 334, 336, 342, 354, 365, 374, 401, 409], "q = (0, 1/2, 1)": [72, 78, 79, 81, 114, 118, 118, 124, 129, 152, 166, 172, 172, 180, 182, 196, 207, 215, 237, 240, 245, 249, 260, 267, 270, 275, 276, 286, 287, 288, 289, 292, 301, 311, 311, 316, 320, 325, 337, 340, 341, 347, 363, 399, 406]}, "dispersion_cm-1": {"(ζ, 0, 0)": {"ζ = 0": [0, 0, 0, 83, 83, 84, 84, 128, 128, 144, 153, 167, 172, 172, 210, 210, 226, 229, 230, 230, 240, 240, 247, 247, 270, 270, 277, 281, 288, 290, 290, 301, 305, 305, 313, 313, 329, 329, 341, 341, 344, 355, 372, 393, 418], "ζ = 3/4*": [68, 72, 74, 80, 93, 105, 122, 141, 141, 146, 149, 163, 166, 186, 195, 196, 201, 210, 230, 242, 250, 251, 256, 260, 263, 271, 282, 283, 287, 292, 293, 298, 302, 307, 307, 311, 318, 331, 332, 340, 343, 357, 380, 396, 415], "ζ = 3/2": [72, 78, 79, 81, 114, 118, 118, 124, 129, 152, 166, 172, 172, 180, 182, 196, 207, 215, 237, 240, 245, 249, 260, 267, 270, 275, 276, 286, 287, 288, 289, 292, 301, 311, 311, 316, 320, 325, 337, 340, 341, 347, 363, 399, 406]}, "(ζ, ζ, 0)": {"ζ = 0": [0, 0, 0, 83, 83, 84, 84, 128, 128, 144, 153, 167, 172, 172, 210, 210, 226, 229, 230, 230, 240, 240, 247, 247, 270, 270, 277, 281, 288, 290, 290, 301, 305, 305, 313, 313, 329, 329, 341, 341, 344, 355, 372, 393, 418], "ζ = 1/3*": [76, 76, 78, 81, 101, 122, 124, 135, 139, 145, 152, 172, 176, 178, 186, 202, 208, 217, 221, 236, 250, 256, 257, 261, 272, 273, 277, 280, 280, 290, 292, 299, 300, 307, 310, 311, 316, 331, 338, 343, 346, 357, 367, 402, 404], "ζ = 1/2": [72, 78, 79, 81, 114, 118, 118, 124, 129, 152, 166, 172, 172, 180, 182, 196, 207, 215, 237, 240, 245, 249, 260, 267, 270, 275, 276, 286, 287, 288, 289, 292, 301, 311, 311, 316, 320, 325, 337, 340, 341, 347, 363, 399, 406]}, "(0, 0, ζ)": {"ζ = 0": [0, 0, 0, 83, 83, 84, 84, 128, 128, 144, 153, 167, 172, 172, 210, 210, 226, 229, 230, 230, 240, 240, 247, 247, 270, 270, 277, 281, 288, 290, 290, 301, 305, 305, 313, 313, 329, 329, 341, 341, 344, 355, 372, 393, 418], "ζ = 3/4*": [44, 44, 78, 78, 88, 88, 100, 138, 138, 140, 142, 167, 173, 173, 201, 201, 215, 215, 228, 232, 246, 246, 255, 255, 273, 274, 274, 284, 291, 291, 293, 298, 305, 305, 310, 310, 322, 322, 338, 341, 341, 355, 381, 396, 419], "ζ = 3/2": [69, 69, 74, 74, 86, 86, 122, 137, 160, 160, 170, 170, 170, 173, 182, 182, 204, 210, 210, 239, 251, 251, 260, 260, 268, 281, 283, 283, 287, 287, 296, 300, 303, 303, 311, 311, 314, 314, 340, 341, 341, 361, 388, 392, 423]}}, "density_of_states": {"bin_width_cm-1": 25, "percent_of_modes": [0, 0, 3, 8, 4, 7, 7, 6, 6, 7, 11, 14, 10, 9, 4, 2, 3]}, "mean_frequency_cm-1": 238, "mean_frequency_by_element_cm-1": {"Cu": 119, "Mg": 237, "Cr": 232, "S": 271}, "debye_temperature_of_the_mean_frequency_K": 456, "widest_gap_cm-1": 0, "zero_point_energy_meV_per_atom": 44.2, "vibrational_free_energy_meV_per_atom": {"50 K": 44, "100 K": 42, "200 K": 30, "298 K": 8, "600 K": -100, "1000 K": -302}, "vibrational_entropy_J_per_K_mol_atoms": {"50 K": 1.7, "100 K": 6.5, "200 K": 17.2, "298 K": 25.5, "600 K": 41.9, "1000 K": 54.4}, "isochoric_heat_capacity_J_per_K_mol_atoms": {"50 K": 3.8, "100 K": 11.0, "200 K": 19.3, "298 K": 22.1, "600 K": 24.2, "1000 K": 24.7}, "isochoric_specific_heat_at_298_K_J_per_g_K": 0.538, "mean_on_site_force_constant_N_per_m": {"Cu": 75, "Mg": 93, "Cr": 186, "S": 149}, "rms_displacement_along_one_axis_at_298_K_Å": {"Cu": 0.12, "Mg": 0.098, "Cr": 0.071, "S": 0.076}, "rms_displacement_along_one_axis_at_0_K_Å": {"Cu": 0.053, "Mg": 0.059, "Cr": 0.041, "S": 0.047}, "rms_displacement_by_axis_at_298_K_Å": {"Cu": {"c": 0.076, "perpendicular to c": 0.137}, "Mg": {"c": 0.073, "perpendicular to c": 0.108}, "Cr": {"c": 0.071, "perpendicular to c": 0.071}, "S": {"c": 0.075, "perpendicular to c": 0.076}}}, "structure": {"cell": {"a": 6.999, "c": 17.822}, "sites": [["Cu", "6c", 0, 0, 0.1406], ["Mg", "3a", 0, 0, 0], ["Cr", "3b", 0, 0, 0.5], ["Cr", "9e", 0.5, 0, 0], ["S", "6c", 0, 0, 0.2635], ["S", "18h", 0.1576, 0.8424, 0.5852]], "relaxed_in": "r²SCAN", "starting_structure": "a calculated one from the Materials Project"}, "ground_state": {"method": "r²SCAN", "program": "dft", "energy_above_hull_meV_per_atom": 20, "magnetic_order": "ferromagnetic"}, "notes_on_the_results": {"notes": ["No Born charges could be had, so the LO–TO splitting is left out near Γ, and the top of each band of modes may be too low. So may the highest frequency, and any gap between the bands may be too wide or not be real.", "The zone's boundary is listed only where a wave doubles the cell. The softest mode there has 61% of its kinetic energy on Cu, 22% on S and 16% on Cr, and moves the atoms mostly perpendicular to c. Cu moves furthest.", "The spectrum has no gap wider than 6 cm⁻¹.", "The forces are those of its calculated ferromagnetic order at 0 K.", "The remaining notes are on the crystal's structure and ground state.", "Learned potentials relaxed some other structures of this formula and put them higher, and DFT didn't calculate them, so one may still be lower.", "Without a U, the gap in r²SCAN of a compound with moments on an open d shell can be several times too narrow."]}, "run_times": {"this_property": ["r²SCAN single point, 54 runs (spin-polarised): from 13 s (15 atoms, 6×6×6 k-mesh) to 3.0 min (30 atoms, 108 k-points) on 16 vCPUs (AMD EPYC), summing to 89 min.", "PBEsol+U single point, 13 runs (15 atoms, spin-polarised): from 7 s (3×3×3 k-mesh, light settings) to 33 s (50 k-points) on 4 vCPUs (AMD EPYC), summing to 4.0 min.", "PBEsol+U single point (15 atoms, 7×7×7 k-mesh, spin-polarised): 20 s on 16 vCPUs (AMD EPYC).", "PBEsol+U search for the lowest filling of the orbitals, 2 runs (15 atoms, 16 k-points, spin-polarised, light settings): 8 to 9 s each on 4 vCPUs (AMD EPYC).", "PBEsol+U relaxation, 2 runs (15 atoms, spin-polarised): 12 s (196 k-points, 2 steps) and 14 s (108 k-points, 5 steps) on 16 vCPUs (AMD EPYC).", "PBEsol+U single point with band energies, 2 runs (15 atoms, 7×7×7 k-mesh, spin-polarised): 17 s (bands at 19 k-points) and 35 s (bands at 66 k-points) on 16 vCPUs (AMD EPYC).", "phonopy, phonon spectrum and thermal properties from given force constants (15 atoms): 2 s on 4 vCPUs (AMD EPYC).", "phonopy, phonon density of states from given force constants (15 atoms): 2 s on 4 vCPUs (AMD EPYC).", "phonopy, phonon dispersion from given force constants (15 atoms): 2 s on 4 vCPUs (AMD EPYC).", "Together these used 24 vCPU-hours."]}}